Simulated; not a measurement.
{"formula": "Cu2CdGeTe2Se2", "space_group": "C2", "property": "point defect", "of": {"defect": "Te vacancy"}, "method": {"name": "HSE06 supercell at one k-point, with the atoms held where r²SCAN+rVV10 left them after a search in PBEsol, and corrected for its size", "program": "VASP 6.6.1, with our DFT code for the band gap and the permittivities, and pydefect 0.10.1 for the correction", "known_error": "Seven anion vacancies' levels were 0.5 eV from measured ones on average."}, "notes": ["The remaining notes are on the crystal's structure and ground state.", "The ground state's two gaps alone don't show whether spin–orbit coupling has inverted the bands.", "r²SCAN+rVV10 puts Cu's and Ag's filled d levels too high, so such a compound's gap is typically 0.6 to 1.1 eV too narrow, and can close."], "caution": "Some of these results are doubtful; see the notes after them.", "structure": {"cell": {"a": 12.835, "b": 5.953, "c": 5.943, "beta": 116.65}, "sites": [["Cu", "4c", 0.2498, 0, 0.2764], ["Cd", "2a", 0, 0.4912, 0], ["Ge", "2b", 0, 0.0285, 0.5], ["Te", "4c", 0.1401, 0.7749, 0.8708], ["Se", "4c", 0.1336, 0.2421, 0.3976]], "relaxed_in": "r²SCAN+rVV10", "starting_structure": "a calculated one from the Open Quantum Materials Database"}, "values": {"host_band_gap_eV": 0.79, "stable_charges": [0], "further_charges_may_be_stable": true, "transition_levels": []}, "ground_state": {"method": "r²SCAN+rVV10", "program": "our DFT code", "energy_above_hull_meV_per_atom": 21, "magnetic_order": "none"}, "notes_on_the_results": {"notes": ["Charges from +2 to 0 were calculated, in a supercell of 48 atoms whose images lie 11.0 Å apart. There, at one mean-value k-point, away from Γ, VASP relaxed six defect structures with PBEsol, and then, with r²SCAN+rVV10, the best at each charge that the defect held. A relaxation stops, often at its first step in the second functional, once it is predicted to gain under 4 meV more in the first or 8 meV in the second, and that gain is counted. One that runs out of steps may have up to 50 meV left. The size correction (after Kumagai and Oba) uses a static permittivity of 12.5 to 13.6 by axis, from our DFT code's perturbation theory with r²SCAN. That functional gives this crystal a direct gap of only 0.20 eV, so the permittivity is a rough one, from a coarse k-mesh that avoids the points of high symmetry.", "VASP then ran HSE06 on one of the defect's structures and on the perfect cell, with the atoms held. Those are the states that were stable in r²SCAN or might become so, and the hybrid hasn't tested any other charge. The valence-band top is the perfect cell's highest level, moved by r²SCAN's step from its k-point to the true top, and the gap of 0.8 eV is HSE06's by our DFT code. These values leave out spin–orbit coupling, which narrows the ground state's gap by 0.07 eV.", "The defect is neutral at every Fermi level, with no level found in the gap. No positive state was found to be stable in the gap. No negative state was found to be stable in the gap.", "Counting from the valence-band top, the study from r²SCAN+rVV10's energies, in the same gap, has no level in the gap.", "At a charge of 0, its 2 nearest Cu (at first 2.56 Å away) move about 0.5 Å outwards, its nearest Ge (at first 2.61 Å away) moves about 0.6 Å inwards, and its nearest Cd (at first 2.81 Å away) moves about 0.3 Å outwards.", "No run was made at a negative charge, since the search stops where PBEsol shows no level of the defect's own for more electrons, so such a state isn't ruled out."]}, "run_times": {"this_property": ["Our DFT code, r²SCAN single point, 2 runs (8 atoms): 12 s (48 k-points) and 20 s (200 k-points) on 4 vCPUs (AMD EPYC).", "Our DFT code, r²SCAN single point with band energies (8 atoms, 135 k-points, bands at 179 k-points): 12 s on 16 vCPUs (Intel Xeon).", "Our DFT code, r²SCAN single point with band energies (8 atoms, 135 k-points, bands at 5 k-points): 14 s on 4 vCPUs (AMD EPYC).", "Our DFT code, HSE06 single point with band energies, 2 runs (8 atoms, 75 k-points): 2.1 min (bands at 1 k-point) and 2.5 min (bands at 5 k-points) on 16 vCPUs (AMD EPYC).", "Our DFT code, HSE06 single point (8 atoms, 75 k-points): 99 s on 16 vCPUs (AMD EPYC).", "Our DFT code, r²SCAN single point with band energies (8 atoms, 5×5×5 k-mesh, bands at 4 k-points): 20 s on 4 vCPUs (AMD EPYC).", "Our DFT code, r²SCAN DFPT permittivity and Born charges with their ground state (8 atoms, 42 k-points): 3.2 min on 16 vCPUs (AMD EPYC).", "Our DFT code, r²SCAN DFPT Γ-point phonons with their ground state (8 atoms, 42 k-points): 15 min on 16 vCPUs (AMD EPYC).", "pydefect, finite-size charge corrections, 3 runs: 2 s each on 4 vCPUs (AMD EPYC), summing to 6 s.", "Its runs, timed or not, include those on the perfect crystal, and the semilocal search for the defect's structures."]}}